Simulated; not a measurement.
{"formula": "Fe2GeO4", "space_group": "I4_1/a", "property": "the band gap in the modified Becke–Johnson potential, a semilocal stand-in for a hybrid", "method": {"name": "the mBJ potential, starting from the crystal as relaxed in r²SCAN+U (U = 2.5 eV on Fe)", "program": "VASP 6.6.1", "in_general": "Tran and Blaha's potential (2009) is made for gaps. It is self-consistent on the ground state's structure and magnetic order, without spin–orbit coupling. In our tests against measured gaps, it erred by 0.2 eV without bias for 29 common s–p semiconductors, where r²SCAN was 0.55 too low. mBJ averaged 0.7 too low for wide-gap insulators, 0.4 for empty d shells and 1.3 for copper(I). Open d shells can be far off. VASP gives the potential and its levels, and our own scripts find the band edges."}, "structure": {"origin_choice": 2, "cell": {"a": 5.953, "c": 8.469}, "sites": [["Fe", "8c", 0, 0, 0], ["Ge", "4b", 0, 0.25, 0.625], ["O", "16f", 0.0054, 0.0062, 0.7463]], "relaxed_in": "r²SCAN+U (U = 2.5 eV on Fe)", "starting_structure": "a measured one from the Crystallography Open Database"}, "values": {"band_gap_in_mBJ_in_eV": null, "excess_of_the_least_direct_gap_over_the_band_gap_in_mBJ_in_eV": null}, "notes_on_the_results": {"notes": ["Band gap in mBJ, by VASP, on the structure and in the magnetic order that r²SCAN+U gave: not settled, since the electrons did not reach self-consistency."]}, "run_times": {"this_calculation": ["VASP, mBJ ground state and band-edge search, including its r²SCAN+U start, with its SCF unconverged (28 atoms, 32 k-points, spin-polarised): 54 min on 16 vCPUs (Intel Xeon)."]}}